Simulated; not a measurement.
{"step": "Me-amd* + H2O* → HMe-amd* + OH*", "abbreviations": {"HMe-amd": "N,N'-dimethylacetamidine, C4H10N2", "Me-amd": "N,N'-dimethylacetamidinate, C4H9N2"}, "face": "Ru(10-11)", "about": "Part of a network of reactions for the thermal atomic layer deposition of Ru on itself. The slab was cut from the crystal at rev-vdW-DF2's lattice (a = 2.711, c = 4.276 Å), and is 6.5 Å thick, with its lowest 50% of atoms held. In rev-vdW-DF2 its surface energy is 10% above that of the lowest face that was tried, (0001). In rev-vdW-DF2's tests of this slab with Cl, CO and an adatom, a finer k-mesh than the energies' moved an energy of adsorption by up to 0.02 eV (1.0%), a wider cell (where the site was the same) by 0.008 eV (0.4%), and more held layers by 0.09 eV (4.8%), where the percentages are of those energies' mean size.", "method": "Plane-wave PAW DFT in our DFT code. rev-vdW-DF2 made the structures and vibrations, from starts that learned potentials proposed, and r²SCAN+rVV10, optB88-vdW and RPBE are single points on those structures. optB88-vdW is close kin to rev-vdW-DF2, so their agreement shows little, and RPBE has no dispersion, so it binds large fragments too weakly. A star marks what is adsorbed. Each fragment is alone in its cell on a clean face, where a film that grows is crowded and rough. Energies are electronic, with no zero-point energy unless they say so. The slab is Ru56, with its lowest 28 atoms held, in a cell of 0.93 nm² by 25 Å, with a dipole correction. Its k-mesh is 2×2 shifted for structures and 3×3 for energies, which are extrapolated from a Gaussian smearing of 0.2 eV. Each energy had a search for lower electronic states. rev-vdW-DF2's also tested for a magnet, and the other methods have spin only where it found one. Wavenumbers are with the slab held still, so by the reduced mass the stretch of a bond to one of its atoms is too low, by up to about half where that atom is much the lighter. Reactants and products are each at their lowest found, and apart, from runs that aren't among those timed here. Atoms count as bonded within 1.22 times the sum of their covalent radii plus 0.1 Å, and hollows of different stacking aren't told apart.", "search": "The learned potential PET-MAD began 18 scans and 40 guesses with the bonds half made, and refined the lowest, which it also tried at 24 other places. Another learned potential climbed from 32 copies of the lowest tops. DFT tried 3 of the lowest paths, and a lower one may exist. Moves between sites and conformers are taken to be faster than the step. One calculator jumped between all these structures, which is the likely cause of any warning on its trajectory's energy.", "known_errors": ["Against 15 barriers of small molecules on Ru, Rh, Ir and NiAl, derived from measurements (three are those of functionals that match molecular beams, one of them RPBE), the mean absolute error was 0.41 eV (46% of the mean size) in rev-vdW-DF2, 0.50 (55%) in r²SCAN+rVV10, 0.35 (39%) in optB88-vdW and 0.16 (18%) in RPBE. On average rev-vdW-DF2 put the 7 from the gas 0.56 eV (77%) too low, the 5 splittings on the surface 0.29 eV (31%) too low and the 3 recombinations 0.28 eV (22%) too high. In rev-vdW-DF2, 29 differences between them of over 0.2 eV (0.87 on average) were 58% off, and 86% had the right sign. So rev-vdW-DF2 missed our pass mark (0.2 eV and 25%, with differences under 50% off and 85% right in sign). RPBE met it. Trends between faces are barely tested. No measured case had a halogen, a precursor or a large ligand, or was on Mo or a silicide.", "A random 162 steps were searched again on PET-MAD alone, about three times as hard and from another seed. In rev-vdW-DF2 its top was over 0.1 eV lower (about 14% of a typical barrier) in 24, and that much higher in 11. Only 10 of the lower ones were converged saddles that lead to the products, and those were at most 0.5 eV lower.", "As a test of the program alone, VASP made r²SCAN+rVV10 single points on the same structures for 1099 steps of smaller fragments without spin. Its barriers differed from our DFT code's by a mean 0.004 eV (0.6% of their mean size), and by at most 0.03."], "outcome": "The top is a saddle that was converged on DFT's forces, with a negative curvature along its mode. DFT relaxations from its two sides gave the structures before and after it. Those could stop at 0.05 eV/Å, so either may be a shelf and no true minimum.", "top_above_the_reactants_eV": {"rev-vdW-DF2": 0.48, "r²SCAN+rVV10": 0.53, "optB88-vdW": 0.43, "RPBE": 0.59, "range": "0.16 eV, 32% of their mean size (0.10 eV without RPBE)"}, "reaction_energy_eV": {"rev-vdW-DF2": -0.33, "r²SCAN+rVV10": -0.41, "optB88-vdW": -0.33, "RPBE": -0.16, "range": "0.25 eV, 81% of their mean size (0.08 eV without RPBE)", "signs": "agree"}, "rates": {"about": "By transition-state theory, at kT/h over the highest in free energy of the top and the two sides, with no tunnelling, diffusion or count of equivalent paths. Where two fragments meet, a constant is per site, and is to be multiplied by both coverages. The adsorbate's atoms vibrate harmonically on a rigid slab, with imaginary modes and those under 50 cm⁻¹ raised to that, which understates the entropy of what is loosely bound.", "°C": [200, 300, 400], "forward": {"rev-vdW-DF2_zero_point_change_to_the_top_eV": -0.02, "rev-vdW-DF2_prefactor_over_the_top_at_300_°C_per_s": "2.1e+11", "log10_rate_constant_per_s": {"rev-vdW-DF2": [6.6, 7.3, 7.9], "r²SCAN+rVV10": [6.0, 6.8, 7.5], "optB88-vdW": [7.0, 7.8, 8.2], "RPBE": [5.3, 6.3, 7.0], "range": [1.7, 1.5, 1.2], "range_without_RPBE": [1.0, 1.0, 0.7]}}, "backward": {"rev-vdW-DF2_zero_point_change_to_the_top_eV": -0.07, "rev-vdW-DF2_prefactor_over_the_top_at_300_°C_per_s": "5.2e+12", "log10_rate_constant_per_s": {"rev-vdW-DF2": [4.8, 6.2, 7.2], "r²SCAN+rVV10": [3.4, 5.1, 6.2], "optB88-vdW": [5.4, 6.7, 7.6], "RPBE": [5.4, 6.7, 7.6], "range": [2.0, 1.6, 1.4], "range_without_RPBE": [2.0, 1.6, 1.4]}}}, "in_rev-vdW-DF2": {"apart": {"Me-amd*": "N to 2 Ru (×2); C to 2 Ru", "H2O*": "O to 1 Ru", "HMe-amd*": "N to 2 Ru; C to 1 Ru; N to 1 Ru", "OH*": "O to 3 Ru"}, "along_the_path": {"before": {"eV_against_the_top_on_the_structures_mesh": -0.41, "parting_O16–H18_Å": 0.98, "forming_N11–H18_Å": 4.27, "bonded": "N to 2 Ru (×2); C to 2 Ru; O to 1 Ru"}, "top": {"eV_against_the_top_on_the_structures_mesh": 0.0, "parting_O16–H18_Å": 1.03, "forming_N11–H18_Å": 1.71, "bonded": "N to 2 Ru; C to 1 Ru; N to 1 Ru; O to 1 Ru"}, "after": {"eV_against_the_top_on_the_structures_mesh": -0.38, "parting_O16–H18_Å": 1.73, "forming_N11–H18_Å": 1.05, "bonded": "N to 2 Ru; C to 1 Ru; N to 1 Ru; O to 1 Ru"}}, "at_the_top": {"bonds_to_the_slab_Å": {"N5–Ru(s)": [2.07, 2.13], "C6–Ru(s)": [2.23], "N11–Ru(s)": [2.1], "O16–Ru(s)": [2.22]}, "own_bonds_Å": {"C1–N5": 1.48, "N5–C6": 1.46, "C6–C7": 1.52, "C6–N11": 1.41, "N11–C12": 1.47}, "bader_charge_e": -0.7, "bader_charges_e": {"C1": 0.3, "N5": -0.97, "C6": 0.54, "C7": 0.01, "N11": -1.01, "C12": 0.3, "O16": -1.12}, "work_function_eV": {"clean": 5.2, "with_it": 3.89}, "d_band_centre_of_the_bonded_atoms_when_clean_eV": -1.38, "largest_move_of_a_slab_atom_Å": 0.12, "wavenumbers_cm-1": "162i 106 125 140 149 168 188 195 213 246 259 295 307 324 341 349 476 508 546 587 614 730 869 946 986 999 1042 1056 1064 1080 1119 1158 1210 1341 1376 1380 1402 1412 1418 1422 1432 1438 1570 2608 2830 2895 2901 2927 2967 2975 2988 3000 3029 3625", "structure_Å": "C1 0.00 0.00 2.65; H2 -0.91 0.11 3.27; H3 0.30 0.99 2.28; H4 0.82 -0.40 3.28; N5 -0.23 -0.89 1.49; C6 -0.58 -2.26 1.84; C7 -1.54 -2.40 3.01; H8 -2.35 -1.66 2.93; H9 -2.01 -3.40 3.02; H10 -1.02 -2.26 3.98; N11 0.53 -3.13 1.79; C12 0.52 -4.32 2.65; H13 -0.28 -5.04 2.39; H14 1.48 -4.85 2.51; H15 0.42 -4.03 3.71; O16 2.95 -1.96 2.24; H17 3.55 -2.66 2.57; H18 2.02 -2.39 2.18; Ru(s) 0.98 -0.54 -0.23; Ru(s) -1.68 -0.47 0.08; Ru(s) -1.61 -3.23 0.11; Ru(s) 1.05 -3.26 -0.25; Ru(s) 3.32 -1.86 0.06"}}, "run_times": ["a search for a fragment's poses with the learned potential PET-MAD (71 atoms): 918 s on 16 vCPUs (Intel Xeon).", "a search for a step's saddles with the learned potential PET-MAD (74 atoms): 1,411 s on 16 vCPUs (AMD EPYC).", "rev-vdW-DF2 search for a saddle and its ends in our DFT code, with the learned potential PET-MAD choosing the steps, 2 runs (74 atoms): 727 to 2,170 s each on 16 vCPUs (AMD EPYC, Intel Xeon).", "rev-vdW-DF2 relaxation of a slab in our DFT code (56 atoms): 27 s on 16 vCPUs (AMD EPYC).", "rev-vdW-DF2 single point on a slab in our DFT code, with a search for lower electronic states, 3 runs (56 to 74 atoms): 19 to 386 s each on 16 vCPUs (AMD EPYC).", "r²SCAN+rVV10 single point on a slab in our DFT code, with a search for lower electronic states, 2 runs (56 to 74 atoms): 107 to 160 s each on 16 vCPUs (AMD EPYC).", "optB88-vdW single point on a slab in our DFT code, with a search for lower electronic states, 2 runs (56 to 74 atoms): 68 to 138 s each on 16 vCPUs (Intel Xeon).", "RPBE single point on a slab in our DFT code, with a search for lower electronic states, 2 runs (56 to 74 atoms): 29 to 35 s each on 16 vCPUs (AMD EPYC).", "searches for saddles and their ends with a learned potential, and not DFT (74 atoms): 28 s on one shared H100.", "rev-vdW-DF2 force constants of an adsorbate by finite differences in our DFT code, 3 runs (74 atoms): 496 to 759 s each on 16 vCPUs (AMD EPYC, Intel Xeon)."]}